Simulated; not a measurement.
{"formula": "CaTiTeO6", "space_group": "P312", "property": "point defect", "of": {"defect": "Nb on Ti's site"}, "method": {"name": "HSE06 supercell at one k-point, with the atoms held where r²SCAN left them after a search in PBEsol, and corrected for its size", "program": "VASP 6.6.1, with our DFT code for the band gap and the permittivities, and pydefect 0.10.1 for the correction"}, "notes": ["Charges from +1 to −1 were calculated, in a supercell of 72 atoms whose images lie 10.0 Å apart. There, at one mean-value k-point, away from Γ, VASP relaxed ten defect structures with PBEsol, and then, with r²SCAN, the best at each charge that the defect held. A relaxation stops, often at its first step in the second functional, once it is predicted to gain under 4 meV more in the first or 8 meV in the second, and that gain is counted. One that runs out of steps may have up to 50 meV left. The size correction (after Kumagai and Oba) uses a static permittivity of 9.3 to 15.8 by axis.", "Where Nb has a partly filled d or f shell, its levels are less sure, since its structures and spins come from semilocal functionals, and a hybrid too can misplace such a shell.", "Only the nearest neighbours are listed, so longer bonds may be left out.", "In such a compound of Ti, HSE06's gap may be too wide as well as too narrow, and the levels' depths err with it.", "The remaining notes are on the crystal's structure and ground state.", "In a wide-gap oxide of Ti, V, Nb, Ta, Mo or W, the gap in r²SCAN is typically 0 to 15% below the measured edge of absorption, by our tests."], "caution": "Some of these results are doubtful; see the notes after them.", "structure": {"cell": {"a": 5.16, "c": 5.007}, "sites": [["Ca", "1a", 0, 0, 0], ["Ti", "1d", "1/3", "2/3", 0.5], ["Te", "1f", "2/3", "1/3", 0.5], ["O", "6l", 0.3758, 0.0061, 0.7131]], "relaxed_in": "r²SCAN", "starting_structure": "a calculated one, made by putting other elements into a structure from the Materials Project or the Crystallography Open Database and relaxing it with the learned potential PET-OMat"}, "values": {"host_band_gap_eV": 4.29, "stable_charges": null, "transition_levels": [{"charges": "+1/-1", "above_valence_band_eV": null, "below_conduction_band_eV": null}]}, "ground_state": {"method": "r²SCAN", "program": "our DFT code", "energy_above_hull_meV_per_atom": 0, "magnetic_order": "none"}, "notes_on_the_results": {"notes": ["VASP then ran HSE06 on four of the defect's structures and on the perfect cell, with the atoms held. Those are the states that were stable in r²SCAN or might become so, with any other spin that lay lowest in PBEsol but that neither of the two could hold, and the hybrid hasn't tested any other charge. The valence-band top is the perfect cell's highest level, moved by r²SCAN's step from its k-point to the true top, and the gap of 4.3 eV is HSE06's by our DFT code. These values leave out spin–orbit coupling, which hardly changes the ground state's gap.", "As the Fermi level rises through the gap, the defect's charge seems to go from +1 to −1. (+1/−1) isn't settled: at a charge of 0, the study in r²SCAN, with self-interaction taken out, traps its electron, and the hybrid binds it less than that study does, and by under 0.6 eV if at all, on a structure from that study. Whatever that state's energy, the charges +1 and −1 cross 3.64 eV above the valence-band top and 0.66 eV below the conduction-band bottom, so the donor level is at least that deep. The charge of −1 may not be stable at all, since the state at a charge of 0 may lie lower.", "Counting from the valence-band top, the study from r²SCAN's energies, in the same gap, has (+1/0) at 3.42 eV; (0/−1) unsettled at 3.95 eV. That study's energy at a charge of 0 isn't plain r²SCAN's, whose self-interaction tends to spread a carrier. The trapped electron's energy is taken from its orbital, as calculated in the same structure without that carrier. Not all of that study's levels are settled.", "At a charge of +1, it has 6 O at 2.01 Å, where Ti had 6 O at 1.97 Å. At a charge of −1, it has 6 O at 1.88 to 2.11 Å, where Ti had 6 O at 1.97 Å.", "At a charge of −1, HSE06 leaves a force of 0.8 eV/Å, net of any in the perfect cell, on an atom, so that state might gain up to some tenths of an eV by relaxing. With self-interaction taken out, the study in r²SCAN traps an electron 0.87 eV from the conduction-band bottom, at a charge of 0. Methods can differ by half an eV or more on such a carrier, even on one structure.", "These further numbers aren't settled. A state at a charge of 0 isn't counted, since a carrier is bound less than in r²SCAN with its self-interaction taken out. If it is counted, then by HSE06's own states, at +1, 0 and −1, the metastable (+1/0) lies 0.55 eV below the conduction-band bottom."], "on_the_method": {"known_error": "Twenty donors' levels were 0.13 eV from measured ones on average, but the eight deeper than 0.1 eV were 0.3 off and the worst 1.2."}}, "run_times": {"this_property": ["Our DFT code, r²SCAN single point (9 atoms, 96 k-points): 6 s on 4 vCPUs (AMD EPYC).", "Our DFT code, HSE06 single point with band energies (9 atoms, 4×4×4 k-mesh, bands at 2 k-points): 20 s on 16 vCPUs (AMD EPYC).", "Our DFT code, r²SCAN single point with band energies (9 atoms, 6×6×6 k-mesh, bands at 4 k-points): 8 s on 4 vCPUs (AMD EPYC).", "Our DFT code, r²SCAN DFPT Γ-point phonons, permittivity and Born charges with their ground state (9 atoms, 96 k-points, further k-points of its own for the field's response): 18 s on 16 vCPUs (AMD EPYC).", "pydefect, finite-size charge corrections, 15 runs: 2 to 3 s each on 4 vCPUs, summing to 35 s.", "Its runs, timed or not, include those on the perfect crystal, and the semilocal search for the defect's structures."]}}